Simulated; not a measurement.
{"fragment": "CH3CH2CH", "formula": "C3H6", "face": "θ-CuAl₂(001)", "about": "Part of a network of reactions for the thermal atomic layer deposition of CuAl2 on itself. The slab was cut from the crystal at rev-vdW-DF2's lattice (a = 6.044, c = 4.870 Å), and is 7.1 Å thick, with its lowest 55% of atoms held and Al outermost. In rev-vdW-DF2 it had the lowest surface energy of 29 endings of 9 low-index faces that aren't polar, each in its smallest cell, at chemical potentials midway between those of the film's equilibria with its two neighbouring solids. In rev-vdW-DF2's tests of this slab with Cl, CO and an adatom, a finer k-mesh than the energies' moved an energy of adsorption by up to 0.07 eV (5.8%), a wider cell (where the site was the same) by 0.02 eV (1.8%), and more held layers by 0.10 eV (8.0%), where the percentages are of those energies' mean size. The film is taken to be this form of the crystal, though it may grow in another, or be amorphous.", "method": "Plane-wave PAW DFT. rev-vdW-DF2 made the structures and vibrations, from starts that learned potentials proposed, and r²SCAN+rVV10, optB88-vdW and RPBE are single points on those structures. optB88-vdW is close kin to rev-vdW-DF2, so their agreement shows little, and RPBE has no dispersion, so it binds large fragments too weakly. A star marks what is adsorbed. Each fragment is alone in its cell on a clean face, where a film that grows is crowded and rough. Energies are electronic, with no zero-point energy unless they say so. The slab is Al64Cu24, with its lowest 48 atoms held, in a cell of 1.46 nm² by 25 Å, with a dipole correction. Its k-mesh is 3×3 for structures and 3×3 for energies, which are extrapolated from a Gaussian smearing of 0.2 eV. Each energy had a search for lower electronic states. rev-vdW-DF2's also tested for a magnet, and the other methods have spin only where it found one. Free molecules and solids were relaxed in rev-vdW-DF2 too, in cells and meshes of their own, and each method has one cutoff for them and the slab. Atoms count as bonded within 1.22 times the sum of their covalent radii plus 0.1 Å, and hollows of different stacking aren't told apart. Wavenumbers are with the slab held still, so by the reduced mass the stretch of a bond to one of its atoms is too low, by up to about half where that atom is much the lighter.", "search": "The learned potential PET-MAD relaxed 112 starts, which were made by docking it at random sites. It then tried 64 changes to the lowest. Another learned potential relaxed 144 more starts. DFT relaxed 4 of the proposed structures.", "known_errors": ["Against 9 binding energies of H, O and small molecules on Ru, Rh and Ir, derived from measurements, the mean absolute error was 0.33 eV (29% of the mean size) in rev-vdW-DF2, 0.49 (43%) in r²SCAN+rVV10, 0.33 (29%) in optB88-vdW and 0.29 (25%) in RPBE. In rev-vdW-DF2, all of them were too strong. RPBE's error is mostly that of NH₃ and two alkanes, which it binds too weakly or not at all. In rev-vdW-DF2, 7 differences between them of over 0.2 eV (0.61 on average) were 25% off, and 100% had the right sign. So rev-vdW-DF2 missed our pass mark (0.2 eV and 25%, with differences under 50% off and 85% right in sign). Trends between faces are barely tested. No measured case had a halogen, a precursor or a large ligand, or was on Mo or a compound.", "A random 75 early fragments were searched again, about three times as hard and from another seed. In rev-vdW-DF2 that found a state over 0.1 eV lower (3% of a mean formation energy) in 6 of them, by at most 0.8 eV. The larger ones among them had had about 50 to 65 starts on PET-MAD, where later ones have 112."], "first_starts_that_became_something_else_on_PET-MAD": {"CH3CHCH2*": 1}, "formation_energy_eV": {"reaction": "3 CH4(g) → CH3CH2CH* + 3 H2(g)", "rev-vdW-DF2": 1.54, "r²SCAN+rVV10": 1.66, "optB88-vdW": 1.46, "RPBE": 2.37, "range": "0.91 eV, 52% of their mean size (0.20 eV without RPBE)", "signs": "agree"}, "in_rev-vdW-DF2": {"bonded": "C to 2 Al", "bonds_to_the_slab_Å": {"C1–Al(s)": [2.0, 2.01]}, "own_bonds_Å": {"C1–H2": 1.11, "C1–C3": 1.53, "C3–H4": 1.11, "C3–H5": 1.11, "C3–C6": 1.53, "C6–H7": 1.1, "C6–H8": 1.1, "C6–H9": 1.1}, "bader_charge_e": -1.4, "bader_charges_e": {"C1": -1.34, "H2": -0.02, "C3": 0.07, "H4": -0.01, "H5": -0.08, "C6": 0.02, "H7": -0.01, "H8": -0.03, "H9": -0.01}, "work_function_eV": {"clean": 4.06, "with_it": 3.97}, "largest_move_of_a_slab_atom_Å": 0.23, "wavenumbers_cm-1": "55 89 117 217 244 304 437 543 744 746 879 970 1031 1048 1171 1248 1279 1353 1402 1436 1439 2765 2874 2901 2919 2979 2997", "poses_and_their_eV_above_it_on_the_structures_mesh": [["C to 2 Al", 0.0], ["C to 2 Al", 0.2]], "structure_Å": "C1 0.00 0.00 1.48; H2 -0.72 0.70 1.96; C3 0.75 -0.78 2.57; H4 1.30 -0.09 3.23; H5 1.54 -1.42 2.11; C6 -0.15 -1.68 3.42; H7 0.42 -2.20 4.20; H8 -0.64 -2.44 2.79; H9 -0.94 -1.09 3.90; Al(s) -1.02 -1.04 0.10; Al(s) 1.05 1.04 0.13"}, "run_times": ["a search for a fragment's poses with the learned potential PET-MAD (97 atoms): 381 s on 16 vCPUs (AMD EPYC).", "relaxations with a learned potential, and not DFT (97 atoms): 27 s on one shared H100.", "rev-vdW-DF2 relaxation of a slab, 5 runs (88 to 97 atoms): 45 to 728 s each on 16 vCPUs (AMD EPYC, Intel Xeon).", "rev-vdW-DF2 single point on a slab, with a search for lower electronic states, 3 runs (88 to 97 atoms): 29 to 254 s each on 16 vCPUs (AMD EPYC).", "r²SCAN+rVV10 single point on a slab, with a search for lower electronic states, 2 runs (88 to 97 atoms): 112 to 150 s each on 16 vCPUs (AMD EPYC).", "optB88-vdW single point on a slab, with a search for lower electronic states, 2 runs (88 to 97 atoms): 32 to 77 s each on 16 vCPUs (AMD EPYC, Intel Xeon).", "RPBE single point on a slab, with a search for lower electronic states, 2 runs (88 to 97 atoms): 34 to 49 s each on 16 vCPUs (AMD EPYC).", "rev-vdW-DF2 force constants of an adsorbate by finite differences in the DFT code, 2 runs (97 atoms): 622 to 796 s each on 16 vCPUs (AMD EPYC, Intel Xeon)."]}